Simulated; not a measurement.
{"formula": "Ta5Ga2Si", "space_group": "I4/mcm", "property": "plasma frequency and Fermi velocity", "method": {"name": "r²SCAN", "program": "The DFT code and BoltzTraP2 26.3.1", "known_error": "In our tests on 28 metals, its plasma frequencies missed the measured ones by 13% in the median and were mostly too high, most of all in the magnets Fe and FeSn, at 1.7 and 2.6 times the measured."}, "notes": ["BoltzTraP2 interpolated the bands from 210 irreducible k-points. The sums over the Fermi surface are at 300 K, without spin–orbit coupling. The plasma frequency is Drude's, unscreened. All electrons are taken to have one mean free path λ, which isn't calculated. Correlations that make electrons heavier are left out."], "values": {"plasma_frequency_eV": 3.24, "rms_fermi_velocity_1e5_m_per_s": 4.1, "resistivity_times_mean_free_path_1e-16_ohm_m2": 20.5, "lowest_plasma_frequency_eV": 3.21, "highest_plasma_frequency_eV": 3.29, "resistivity_times_mean_free_path_along_best_axis_1e-16_ohm_m2": 19.8, "resistivity_times_mean_free_path_along_worst_axis_1e-16_ohm_m2": 21.9}, "structure": {"cell": {"a": 6.615, "c": 11.954}, "sites": [["Ta", "4c", 0, 0, 0], ["Ta", "16l", 0.1647, 0.6647, 0.1543], ["Ga", "8h", 0.368, 0.868, 0], ["Si", "4a", 0, 0, 0.25]], "relaxed_in": "r²SCAN", "starting_structure": "a calculated one, made by putting other elements into a structure from the Materials Project or the Crystallography Open Database and relaxing it with the learned potential PET-OMat"}, "ground_state": {"method": "r²SCAN", "program": "dft", "energy_above_hull_meV_per_atom": 33, "magnetic_order": "none"}, "notes_on_the_results": {"notes": ["The plasma frequency is 3.21 eV in the ab plane and 3.29 along c, with a root mean square of 3.24. On their own k-mesh, these sums have 0.39 states per eV and atom at the Fermi level.", "The resistivity times λ is 19.8 × 10⁻¹⁶ Ω m² in the ab plane and 21.9 along c, with a harmonic mean of 20.5."]}, "run_times": {"this_property": ["r²SCAN single point with band energies, 5 runs (16 atoms, 200 k-points): from 11 s (bands at 38 k-points) to 38 s (bands at 320 k-points) on 16 vCPUs (AMD EPYC), summing to 2.0 min.", "BoltzTraP2, band interpolation and Boltzmann transport, 3 runs (16 atoms, 8 bands): from 4 s (38 irreducible k-points) to 4 s (210 irreducible k-points) on 4 vCPUs (AMD EPYC), summing to 12 s.", "Together these used 33 vCPU-minutes."]}}